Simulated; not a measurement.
{"formula": "MoPd9Zn2", "space_group": "P4/mmm", "property": "electric field gradients and quadrupole couplings", "method": {"name": "r²SCAN", "program": "our DFT code", "known_error": "In our tests on 74 crystals, 83 quadrupole couplings of various elements lay typically 10% from the measured ones, and within 25% four times in five, though small ones can be far off."}, "notes": ["The gradients are for atoms at rest. Vzz is the tensor's principal value of largest size. A coupling is the size of eQVzz/h, for the isotope's tabulated quadrupole moment Q (Stone, IAEA, INDC(NDS)-0833, 2021). A site's number counts its element's sites in the structure's order."], "caution": "Some of these results are doubtful; see the notes after them.", "values": {"sites": {"Mo": {"Vzz_1e21_V_per_m2": 2.58, "asymmetry": 0.0, "isotope": "95Mo", "quadrupole_coupling_size_MHz": 1.37, "highest_NQR_line_MHz": 0.412}, "Pd1": {"Vzz_1e21_V_per_m2": -7.74, "asymmetry": 0.0, "isotope": "105Pd", "quadrupole_coupling_size_MHz": 124, "highest_NQR_line_MHz": 37.1}, "Pd2": {"Vzz_1e21_V_per_m2": 1.74, "asymmetry": 0.19, "isotope": "105Pd", "quadrupole_coupling_size_MHz": 27.8, "highest_NQR_line_MHz": 8.29}, "Pd3": {"Vzz_1e21_V_per_m2": -2.76, "asymmetry": 0.0, "isotope": "105Pd", "quadrupole_coupling_size_MHz": 44.1, "highest_NQR_line_MHz": 13.2}, "Pd4": {"Vzz_1e21_V_per_m2": -6.45, "asymmetry": 0.14, "isotope": "105Pd", "quadrupole_coupling_size_MHz": 103, "highest_NQR_line_MHz": 30.8}, "Zn": {"Vzz_1e21_V_per_m2": 0.32, "asymmetry": 0.0, "Vzz_axis": "along c", "isotope": "67Zn", "quadrupole_coupling_size_MHz": 0.931, "highest_NQR_line_MHz": 0.279}}}, "structure": {"cell": {"a": 3.877, "c": 11.692}, "sites": [["Mo", "1a", 0, 0, 0], ["Pd", "1c", 0.5, 0.5, 0], ["Pd", "2e", 0, 0.5, 0.5], ["Pd", "2h", 0.5, 0.5, 0.3312], ["Pd", "4i", 0, 0.5, 0.1632], ["Zn", "2g", 0, 0, 0.3397]], "relaxed_in": "r²SCAN", "starting_structure": "a calculated one from the Alexandria database"}, "ground_state": {"method": "r²SCAN", "program": "our DFT code", "energy_above_hull_meV_per_atom": 32, "magnetic_order": "none"}, "notes_on_the_results": {"notes": ["The gradient at Pd1, Pd2, Pd3 and Pd4 is what is left of large parts that cancel. In our repeats of gradients over 0.3 × 10²¹ V/m² that passed our other checks, our DFT code's and VASP's sizes differed by over a quarter at 3 of 36 sites of Pd and 12 of 55 of Pt.", "At Mo, Pd1, Pd2, Pd3 and Pd4, a coarser mesh of k-points may change the gradient by up to a quarter, or by 0.04 × 10²¹ V/m² where it is small."]}, "run_times": {"this_property": ["Our DFT code, r²SCAN single point with electric field gradients (12 atoms, 1,024 k-points): 13 s on 16 vCPUs (AMD EPYC).", "Our DFT code, r²SCAN single point with electric field gradients (12 atoms, 486 k-points): 27 s on 4 vCPUs (AMD EPYC).", "Together these used 5.3 vCPU-minutes."]}}